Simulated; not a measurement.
{"series": "Ions by the loss of F from CFClX, in the gas", "what_changes": "the ligand X", "about": "These values are gathered from the members' own records, and the series may have further members that aren't given here. A pair of members is compared in the methods that have both. The methods disagree on it if two put it in opposite orders, each by more than any stated margin, and it's otherwise too close to tell if one is within that margin. Signs are counted likewise. A percentage is null where the mean size is within the margin. Agreement between methods doesn't show that they're right.", "quantities": [{"quantity": "the threshold at 0 K of dissociative attachment, with the electron on what is lost, in eV", "methods_and_checks": ["A threshold is the least energy that an electron has to bring for the parts at rest, with no barrier or resonance calculated, and a negative one means that the step gives out energy. Single points in PySCF, in a triple-zeta basis with diffuse functions (quadruple zeta for CCSD(T)), on ωB97X-D3(BJ) structures, with a shared spin–orbit shift and, unless the value is vertical, zero-point energy. A member may never have been made. Each ion has the lowest form that any start reached. Other isomers weren't searched for, and may lie lower. Thresholds of attachment aren't checked against measurements."], "members": [{"member": "e⁻ + CHFCl → CHCl + F⁻ (X = H)", "note": "The methods disagree on the spin of CHCl: the triplet is lower in PBE0-D3(BJ), by up to 0.04 eV. The relaxed CHCl is taken as the singlet in every method. In the reference determinant of CCSD(T), CHCl is a mixture of spins (⟨S²⟩ is 0.42, against 0.00 for a pure singlet), which makes CCSD(T) less sure.", "ωB97M-V": 1.47, "PBE0-D3(BJ)": 1.83, "r²SCAN-D4": 1.7, "B2GP-PLYP-D3(BJ)": 1.52, "CCSD(T)": 1.44}, {"member": "e⁻ + CFClBr → CClBr + F⁻ (X = Br)", "ωB97M-V": 0.86, "PBE0-D3(BJ)": 1.14, "r²SCAN-D4": 1.12, "B2GP-PLYP-D3(BJ)": 0.86, "CCSD(T)": 0.75}, {"member": "e⁻ + CFClI → CClI + F⁻ (X = I)", "ωB97M-V": 0.96, "PBE0-D3(BJ)": 1.19, "r²SCAN-D4": 1.16, "B2GP-PLYP-D3(BJ)": 0.92, "CCSD(T)": 0.81}], "agreement": {"margin": 0.05, "all methods": {"on_each_member's_sign": {"agree": 3, "disagree": 0}, "on_each_pair's_order": {"agree": 2, "disagree": 0, "too_close_to_tell": 1}}, "PBE0-D3(BJ) against ωB97M-V": {"on_each_member's_sign": {"agree": 3, "disagree": 0}, "on_each_pair's_order": {"agree": 2, "disagree": 0, "too_close_to_tell": 1}, "mean_difference": 0.29, "mean_absolute_difference_as_percent_of_the_mean_size": 26.4, "mean_absolute_difference_in_changes_between_members_as_percent_of_their_mean_size": 21.3}, "r²SCAN-D4 against ωB97M-V": {"on_each_member's_sign": {"agree": 3, "disagree": 0}, "on_each_pair's_order": {"agree": 2, "disagree": 0, "too_close_to_tell": 1}, "mean_difference": 0.23, "mean_absolute_difference_as_percent_of_the_mean_size": 21.0, "mean_absolute_difference_in_changes_between_members_as_percent_of_their_mean_size": 9.8}, "B2GP-PLYP-D3(BJ) against ωB97M-V": {"on_each_member's_sign": {"agree": 3, "disagree": 0}, "on_each_pair's_order": {"agree": 3, "disagree": 0}, "mean_difference": 0.00333, "mean_absolute_difference_as_percent_of_the_mean_size": 2.7, "mean_absolute_difference_in_changes_between_members_as_percent_of_their_mean_size": 14.8}, "CCSD(T) against ωB97M-V": {"on_each_member's_sign": {"agree": 3, "disagree": 0}, "on_each_pair's_order": {"agree": 3, "disagree": 0}, "mean_difference": -0.0967, "mean_absolute_difference_as_percent_of_the_mean_size": 8.8, "mean_absolute_difference_in_changes_between_members_as_percent_of_their_mean_size": 19.7}}}, {"quantity": "the threshold at 0 K of dissociative ionisation, in eV", "methods_and_checks": ["A threshold is the least energy that an electron has to bring for the parts at rest, with no barrier or resonance calculated, and a negative one means that the step gives out energy. Single points in PySCF, in a triple-zeta basis with diffuse functions (quadruple zeta for CCSD(T)), on ωB97X-D3(BJ) structures, with a shared spin–orbit shift and, unless the value is vertical, zero-point energy. A member may never have been made. Each ion has the lowest form that any start reached. Other isomers weren't searched for, and may lie lower. The check that follows covers only the members that are marked as within it. On 16 measured thresholds of dissociative ionisation (of halomethanes, three hydrides and three carbonyls), ωB97M-V is off by a mean of 0.25 eV (2.1%), which passes the limit of 3% that was set beforehand, as do its trends."], "members": [{"member": "e⁻ + CHFCl → CHCl⁺ + F + 2 e⁻ (X = H)", "ωB97M-V": 13.95, "PBE0-D3(BJ)": 14.04, "r²SCAN-D4": 14.07, "B2GP-PLYP-D3(BJ)": 13.87, "CCSD(T)": 13.91}, {"member": "e⁻ + CFClBr → CClBr⁺ + F + 2 e⁻ (X = Br)", "ωB97M-V": 13.17, "PBE0-D3(BJ)": 13.14, "r²SCAN-D4": 13.13, "B2GP-PLYP-D3(BJ)": 13.04, "CCSD(T)": 13.12}, {"member": "e⁻ + CFClI → CClI⁺ + F + 2 e⁻ (X = I)", "ωB97M-V": 12.89, "PBE0-D3(BJ)": 12.82, "r²SCAN-D4": 12.81, "B2GP-PLYP-D3(BJ)": 12.7, "CCSD(T)": 12.76}], "agreement": {"margin": 0.05, "all methods": {"on_each_member's_sign": {"agree": 3, "disagree": 0}, "on_each_pair's_order": {"agree": 3, "disagree": 0}}, "PBE0-D3(BJ) against ωB97M-V": {"on_each_member's_sign": {"agree": 3, "disagree": 0}, "on_each_pair's_order": {"agree": 3, "disagree": 0}, "mean_difference": -0.00333, "mean_absolute_difference_as_percent_of_the_mean_size": 0.5, "mean_absolute_difference_in_changes_between_members_as_percent_of_their_mean_size": 15.1}, "r²SCAN-D4 against ωB97M-V": {"on_each_member's_sign": {"agree": 3, "disagree": 0}, "on_each_pair's_order": {"agree": 3, "disagree": 0}, "mean_difference": 0.0, "mean_absolute_difference_as_percent_of_the_mean_size": 0.6, "mean_absolute_difference_in_changes_between_members_as_percent_of_their_mean_size": 18.9}, "B2GP-PLYP-D3(BJ) against ωB97M-V": {"on_each_member's_sign": {"agree": 3, "disagree": 0}, "on_each_pair's_order": {"agree": 3, "disagree": 0}, "mean_difference": -0.133, "mean_absolute_difference_as_percent_of_the_mean_size": 1.0, "mean_absolute_difference_in_changes_between_members_as_percent_of_their_mean_size": 10.4}, "CCSD(T) against ωB97M-V": {"on_each_member's_sign": {"agree": 3, "disagree": 0}, "on_each_pair's_order": {"agree": 3, "disagree": 0}, "mean_difference": -0.0733, "mean_absolute_difference_as_percent_of_the_mean_size": 0.5, "mean_absolute_difference_in_changes_between_members_as_percent_of_their_mean_size": 8.5}}}, {"quantity": "the threshold at 0 K of dissociative attachment, with the electron on what remains, in eV", "methods_and_checks": ["A threshold is the least energy that an electron has to bring for the parts at rest, with no barrier or resonance calculated, and a negative one means that the step gives out energy. Single points in PySCF, in a triple-zeta basis with diffuse functions (quadruple zeta for CCSD(T)), on ωB97X-D3(BJ) structures, with a shared spin–orbit shift and, unless the value is vertical, zero-point energy. A member may never have been made. Each ion has the lowest form that any start reached. Other isomers weren't searched for, and may lie lower. Thresholds of attachment aren't checked against measurements."], "members": [{"member": "e⁻ + CHFCl → CHCl⁻ + F (X = H)", "ωB97M-V": 3.63, "PBE0-D3(BJ)": 3.71, "r²SCAN-D4": 3.69, "B2GP-PLYP-D3(BJ)": 3.62, "CCSD(T)": 3.55}, {"member": "e⁻ + CFClBr → CClBr⁻ + F (X = Br)", "ωB97M-V": 2.48, "PBE0-D3(BJ)": 2.49, "r²SCAN-D4": 2.46, "B2GP-PLYP-D3(BJ)": 2.41, "CCSD(T)": 2.35}, {"member": "e⁻ + CFClI → CClI⁻ + F (X = I)", "ωB97M-V": 2.37, "PBE0-D3(BJ)": 2.36, "r²SCAN-D4": 2.32, "B2GP-PLYP-D3(BJ)": 2.3, "CCSD(T)": 2.23}], "agreement": {"margin": 0.05, "all methods": {"on_each_member's_sign": {"agree": 3, "disagree": 0}, "on_each_pair's_order": {"agree": 3, "disagree": 0}}, "PBE0-D3(BJ) against ωB97M-V": {"on_each_member's_sign": {"agree": 3, "disagree": 0}, "on_each_pair's_order": {"agree": 3, "disagree": 0}, "mean_difference": 0.0267, "mean_absolute_difference_as_percent_of_the_mean_size": 1.2, "mean_absolute_difference_in_changes_between_members_as_percent_of_their_mean_size": 7.1}, "r²SCAN-D4 against ωB97M-V": {"on_each_member's_sign": {"agree": 3, "disagree": 0}, "on_each_pair's_order": {"agree": 3, "disagree": 0}, "mean_difference": -0.00333, "mean_absolute_difference_as_percent_of_the_mean_size": 1.5, "mean_absolute_difference_in_changes_between_members_as_percent_of_their_mean_size": 8.7}, "B2GP-PLYP-D3(BJ) against ωB97M-V": {"on_each_member's_sign": {"agree": 3, "disagree": 0}, "on_each_pair's_order": {"agree": 3, "disagree": 0}, "mean_difference": -0.05, "mean_absolute_difference_as_percent_of_the_mean_size": 1.8, "mean_absolute_difference_in_changes_between_members_as_percent_of_their_mean_size": 4.8}, "CCSD(T) against ωB97M-V": {"on_each_member's_sign": {"agree": 3, "disagree": 0}, "on_each_pair's_order": {"agree": 3, "disagree": 0}, "mean_difference": -0.117, "mean_absolute_difference_as_percent_of_the_mean_size": 4.1, "mean_absolute_difference_in_changes_between_members_as_percent_of_their_mean_size": 4.8}}}]}